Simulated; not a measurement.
{"formula": "BaMgZn2Al", "space_group": "I4mm", "property": "optical response and colour of a metal", "method": {"name": "r²SCAN", "program": "dft", "known_error": "In our tests on 21 metals, its reflectance near 633 nm missed the measured one by 4 percentage points in the median, but by 19 to 28 in copper, TiN and AuAl₂, and in an earlier test by 38 in VN."}, "notes": ["The spectrum is that of independent particles, without local fields or spin–orbit coupling. The free electrons' damping isn't calculated, but taken as 0.1 eV. The transitions between bands are smeared by 0.1 eV, and their lifetimes, which would smooth peaks and dips, are left out.", "A reflectance is a flat surface's at normal incidence, and the colour is that of its mirror reflection in daylight. They and ε are means over polarisations. The film is free-standing and has that mean ε, and the sunlight is AM1.5G. The sphere is far smaller than the wavelength, and a value for a range is a mean over photon energy. The dip is the lowest clear local minimum from 390 to 750 nm, and its place is only rough.", "The lowest plasmon is taken as the first energy at which ε₁ rises through zero with an ε₂ under 2, or under 5 if that zero is sharp. The strongest peak of energy loss can lie far higher. Over 8 eV ε₁ often grazes zero, so the plasmon can be many eV wide, and another zero could have counted. Its energy hasn't been tested against measurement."], "structure": {"cell": {"a": 4.721, "c": 11.054}, "sites": [["Ba", "2a", 0, 0, 0], ["Mg", "2a", 0, 0, 0.3704], ["Zn", "4b", 0, 0.5, 0.2377], ["Al", "2a", 0, 0, 0.6362]], "relaxed_in": "r²SCAN", "starting_structure": "a calculated one from the Open Quantum Materials Database"}, "values": {"unscreened_plasma_energy_of_free_electrons_eV": 4.78, "least_unscreened_plasma_energy_over_polarisations_eV": 4.46, "polarisation_of_plasmon_and_onset": "none, as they are those of the mean ε", "lowest_plasmon_eV": 10.51, "interband_onset_eV": null, "reflectance_percent": {"450 nm": 53, "550 nm": 60, "633 nm": 68, "650 nm": 67}, "permittivity_at_633_nm": {"ε1": -14, "ε2": 18}, "dip_in_reflectance": {"wavelength_nm": 470, "reflectance_percent": 52}, "interband_ε2": {"0.5 eV": 51, "0.75 eV": 40, "1 eV": 35, "1.25 eV": 33, "1.5 eV": 22, "2 eV": 16, "3 eV": 9.3, "5 eV": 3.4}, "plasmonic_quality_−ε1/ε2_at_633_nm": 0.75, "colour_CIELAB": {"L*": 83, "a*": 6, "b*": 8, "C*": 10}, "sunlight_absorbed_by_an_opaque_piece_percent": 35, "daylight_through_a_10_nm_film_percent": 33, "width_of_hyperbolic_range_eV": 0.0, "absorption_of_a_small_sphere_in_water_um2_per_um3": {"400 to 700 nm": 21, "700 to 1350 nm": 5.0}, "mean_interband_ε2_from_800_to_2500_nm": 35}, "ground_state": {"method": "r²SCAN", "program": "dft", "energy_above_hull_meV_per_atom": 96, "magnetic_order": "none"}, "notes_on_the_results": {"notes": ["The free electrons' plasma energy is 4.78 eV (4.9 across c and 4.5 along c). With the transitions between bands, the lowest plasmon lies at 10.51 eV, where the mean ε₁ rises through zero and ε₂, with the free electrons' part, is 0.41.", "Up to 8 eV, the mean ε₂ of the transitions between bands has a local peak of 56 at 0.4 eV. It is already over 1 at 0.3 eV, the lowest energy that is looked at, so no onset is given. A clear window, in which it stays under 1 just above the plasmon, is looked for only where the plasmon lies under 5 eV.", "At 633 nm, by axis, ε is −17 + 22i across c and −6.8 + 9.8i along c. Depending on the polarisation, it reflects 72% across c and 60% along c, a contrast of 12 points.", "The absorption of a small sphere of it in water has no strong, clear peak between 0.5 and 5 eV, but rises to 156 μm² per μm³ by 5 eV. The sphere's plasmon needs ε₁ near −3.5 and a small ε₂.", "From 2.32 eV to 3.59 eV, ε₁ is negative for one polarisation and positive for another. But to count as hyperbolic it has to be larger in size than ε₂ in both, and no such range is 0.05 eV wide. Within that stretch it comes nearest at 2.48 eV, where ε is −8.2 + 11i across c and 2.0 + 7.4i along c."]}, "run_times": {"this_property": ["r²SCAN single point with independent-particle optics (5 atoms, 512 k-points, 65 bands, k·p interpolation between the k-points): 85 s on 4 vCPUs (Intel Xeon)."]}}